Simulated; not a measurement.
{"formula": "TaPd12Zn3", "space_group": "P4/mmm", "property": "orbital make-up of the electronic states", "method": {"name": "r²SCAN, with Löwdin's projections of the states", "program": "our DFT code", "known_error": "In our tests on 61 crystals, our DFT code and VASP agreed within 0.05 eV on a centre and 1 point on a share nine times in ten, but another choice of orbitals often changes a share by 10 to 60% of itself, and typically moves a centre by 0.1 eV, or by 0.3 for an early metal's d and 0.7 for a metal's p."}, "notes": ["Our DFT code projects the states on free atoms' orbitals, made orthogonal by Löwdin's method, and our own script averages over energy, so counts and shares are approximate.", "A shell's centre is the mean energy of the middle 80% of its filled states, over all its element's atoms, and its marks are the means around their 10% and 90% points. Its count includes its share of the bonds, so a formally empty shell has one too.", "In our tests against measurement (in arXiv:1505.05245 and arXiv:2007.11150), r²SCAN put the d states of Zn and Cd 1.6 to 3.2 eV too high.", "Energies are from the Fermi level, and states are counted down to −12 eV, or −17 for Ta 5d and Zn 3d. A shell may have gaps between its marks, so its centre is a mean and needn't be a level. Weight in a distant band can pull a mark far out, and the centre too.", "Densities of states are of both spins, and are converged to about 5%, except beside narrow peaks and in dips. Those at the Fermi level are averaged over about 0.1 eV, so beside a steep edge they take in its tail.", "The rest of the states lies in shells that aren't named, such as most elements' outer s, or in no orbital, as between the atoms. Most metals' empty p shells aren't projected on, so their neighbours' counts and shares take in part of that weight.", "These states are calculated without spin–orbit coupling, which would split Ta 5d."], "values": {"filled_shells": {"Ta 5d": {"electrons_per_atom": 3.6, "centre_eV": -3.42, "lower_mark_eV": -5.5, "upper_mark_eV": -0.7}, "Pd 4d": {"electrons_per_atom": 9.4, "centre_eV": -2.78, "lower_mark_eV": -4.9, "upper_mark_eV": -0.8}, "Zn 3d": {"electrons_per_atom": 10.0, "centre_eV": -6.92, "lower_mark_eV": -7.0, "upper_mark_eV": -6.3}}, "states_at_the_fermi_level_per_eV_per_atom": 0.82, "mean_states_per_eV_per_atom_in_ranges_from_the_fermi_level": {"−1.5 to 0 eV": 1.22, "−0.3 to 0 eV": 1.01, "0 to 0.3 eV": 0.55, "0 to 1.5 eV": 0.3}, "shares_at_the_fermi_level_percent": {"Pd 4d": 74, "Ta 5d": 5, "the rest": 21}, "states_at_the_fermi_level_per_eV_per_atom_of_its_element": {"Ta 5d": 0.64, "Pd 4d": 0.81, "Zn 3d": 0.018}}, "structure": {"cell": {"a": 3.895, "c": 15.528}, "sites": [["Ta", "1a", 0, 0, 0], ["Pd", "1c", 0.5, 0.5, 0], ["Pd", "1d", 0.5, 0.5, 0.5], ["Pd", "2h", 0.5, 0.5, 0.2498], ["Pd", "4i", 0, 0.5, 0.124], ["Pd", "4i", 0, 0.5, 0.3762], ["Zn", "1b", 0, 0, 0.5], ["Zn", "2g", 0, 0, 0.2554]], "relaxed_in": "r²SCAN", "starting_structure": "a calculated one from the Alexandria database"}, "ground_state": {"method": "r²SCAN", "program": "our DFT code", "energy_above_hull_meV_per_atom": 49, "magnetic_order": "none"}, "notes_on_the_results": {"notes": ["Within 1.5 eV of the Fermi level the density of states, per eV and atom and averaged over about 0.1 eV, is highest (2.03) at −1.40 eV. Within 1.5 eV of the Fermi level it is lowest (0.18) at +0.70 eV."]}, "run_times": {"this_property": ["Our DFT code, r²SCAN single point with density of states (16 atoms, 243 k-points, 1,445-point k-mesh for the density of states): 44 s on 16 vCPUs (Intel Xeon)."]}}